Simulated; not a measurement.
{"formula": "Pt4GaAl3", "space_group": "R3", "property": "orbital make-up of the electronic states", "method": {"name": "r²SCAN, with Löwdin's projections of the states", "program": "our DFT code", "known_error": "In our tests on 61 crystals, our DFT code and VASP agreed within 0.05 eV on a centre and 1 point on a share nine times in ten, but another choice of orbitals often changes a share by 10 to 60% of itself, and typically moves a centre by 0.1 eV, or by 0.3 for an early metal's d and 0.7 for a metal's p."}, "notes": ["Our DFT code projects the states on free atoms' orbitals, made orthogonal by Löwdin's method, and our own script averages over energy, so counts and shares are approximate.", "A shell's centre is the mean energy of the middle 80% of its filled states, over all its element's atoms, and its marks are the means around their 10% and 90% points. Its count includes its share of the bonds, so a formally empty shell has one too.", "Energies are from the Fermi level, and states are counted down to −12 eV, or −17 for Ga 4s, Ga 4p and Al 3p. A shell may have gaps between its marks, so its centre is a mean and needn't be a level. Weight in a distant band can pull a mark far out, and the centre too.", "Densities of states are of both spins, and are converged to about 5%, except beside narrow peaks and in dips. Those at the Fermi level are averaged over about 0.1 eV, so beside a steep edge they take in its tail.", "The rest of the states lies in shells that aren't named, such as most elements' outer s, or in no orbital, as between the atoms. Most metals' empty p shells aren't projected on, so their neighbours' counts and shares take in part of that weight.", "These states are calculated without spin–orbit coupling, which would split Pt 5d."], "values": {"filled_shells": {"Pt 5d": {"electrons_per_atom": 9.0, "centre_eV": -3.93, "lower_mark_eV": -6.2, "upper_mark_eV": -1.8}, "Ga 4s": {"electrons_per_atom": 1.1, "centre_eV": -7.65, "lower_mark_eV": -10.5, "upper_mark_eV": -2.0}, "Ga 4p": {"electrons_per_atom": 2.3, "centre_eV": -4.6, "lower_mark_eV": -8.5, "upper_mark_eV": -0.7}, "Al 3p": {"electrons_per_atom": 2.2, "centre_eV": -4.65, "lower_mark_eV": -8.8, "upper_mark_eV": -0.8}}, "states_at_the_fermi_level_per_eV_per_atom": 0.17, "mean_states_per_eV_per_atom_in_ranges_from_the_fermi_level": {"−1.5 to 0 eV": 0.38, "−0.3 to 0 eV": 0.35, "0 to 0.3 eV": 0.092, "0 to 1.5 eV": 0.17}, "shares_at_the_fermi_level_percent": {"Pt 5d": 37, "Al 3p": 33, "Ga 4p": 11, "Ga 4s": 2, "the rest": 17}, "states_at_the_fermi_level_per_eV_per_atom_of_its_element": {"Pt 5d": 0.13, "Ga 4s": 0.027, "Ga 4p": 0.15, "Al 3p": 0.15}}, "structure": {"cell": {"a": 6.91, "c": 8.473}, "sites": [["Pt", "3a", 0, 0, 0], ["Pt", "9b", 0.0374, 0.7689, 0.4599], ["Ga", "3a", 0, 0, 0.6889], ["Al", "9b", 0.1054, 0.3972, 0.8968]], "relaxed_in": "r²SCAN", "starting_structure": "a calculated one from the Open Quantum Materials Database"}, "ground_state": {"method": "r²SCAN", "program": "our DFT code", "energy_above_hull_meV_per_atom": 10, "magnetic_order": "none"}, "notes_on_the_results": {"notes": ["Within 1.5 eV of the Fermi level the density of states, per eV and atom and averaged over about 0.1 eV, is highest (0.46) at −0.95 eV. Within 1.5 eV of the Fermi level it is lowest (0.068) at +0.30 eV."]}, "run_times": {"this_property": ["Our DFT code, r²SCAN single point with density of states (8 atoms, 7×7×7 k-mesh, 14×14×14 k-mesh for the density of states): 36 s on 16 vCPUs (AMD EPYC)."]}}